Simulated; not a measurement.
{"film": "amorphous In–Ga–Zn oxide (In:Ga:Zn = 1:3:6)", "defect": "one H in an oxygen vacancy", "method": "Plane-wave PAW DFT in VASP 6.6.1, with the potentials In_d, Ga_d_GW, Zn, O and H, at 450 eV, in a periodic amorphous cell of about 72 metal atoms, made self-consistent at the one k-point (¼, ¼, ¼). Each run begins with a rough one in PBEsol, which in a charged cell gives a BRMIX warning, as it starts from neutral atoms. Every run is a single point at a structure that r²SCAN relaxed in our DFT code, in a cell that a learned potential had quenched. A defect's structure is a minimum from a search about one site. It needn't be the lowest there, nor its charge the stable one. The cell has one defect for about 100 O, and a uniform background cancels any charge. Its O are matched to the perfect film's by the least movement, which also names any vacant site, and a distance from the defect is from the nearest of that site and its H. r²SCAN and LAK are meta-GGAs, and HSE06 is a screened hybrid. A shift is a core electron's binding energy, as XPS sees it, less its element's mean in the perfect cell. An initial-state shift has no hole, and is that of the depth of r²SCAN's 1s level, for the metals too. A shift with the hole comes from the cost in total energy of taking an electron from one atom's O 1s, In 3d, Ga 2p or Zn 2p shell and out of the cell, while the valence electrons relax, without spin, and the atoms and the other core electrons are held. That cost less the 1s level's depth is set against its mean over eight O, or two atoms of that metal, drawn at random from the perfect cell, and the difference is added to the initial-state shift. A defect's cell is aligned with the perfect one on the levels of the half of the atoms that lie furthest from the defect. The atoms described are any hydroxyl's O, the nearest metal to any H on metal and, where electrons are trapped, the nearby metal or pair of metals whose spheres gain most s electrons in r²SCAN. Beside an H, those must also match the metals that hold the electrons in our DFT code. If that leaves no O or no metal, the most changed one is added, which is that within 4 Å whose 1s level the defect moves most, up or down. In, Ga and Zn count as bonded to O within 2.65, 2.35 and 2.5 Å, and to H within 2.45, 2.2 and 2.25, and H to O within 1.3.", "film's_making": "The film is modelled by 8 cubic, periodic and stoichiometric cells of 154 atoms, with no surface and no hydrogen of their own. A learned potential cooled each from a melt, at 10 K/ps from 1,900 to 700 K, at no pressure. r²SCAN relaxed the cells to zero pressure, though a cube keeps a shear stress of about 1 GPa, and aged them: it put a vacancy (neutral, and +2) or a proton at each O, or a hydride beside each metal atom, relaxed, undid that and relaxed again, and kept any form that was over 0.04 eV lower with no O–O or metal–metal bond. A wider search can still find lower ones. A sputtered or ALD film isn't made so, and its structure may differ.", "known_errors": "An initial-state shift can have the wrong sign beside a defect: in our first 450 or so defects, r²SCAN's hole added 0.4 to 1.0 eV at a hydroxyl, and took 0.3 to 1.0 eV from a metal with trapped electrons, 0.2 ± 0.1 from a hydride's metal and 0.1 ± 0.2 from an O beside a vacancy. Beside a charged defect that was alone, with no free carriers, the shifts would be roughly 0.2 eV higher for each positive charge and lower for each negative one, which can be 100% of them, and that isn't added. The few drawn atoms leave the zero of the shifts with a hole unsure by about 0.04 eV, or 8% of a shift of 0.5 eV. In five defects' cells, a cutoff of 600 eV or four k-points moved r²SCAN's shifts by at most 0.01 eV, or 2% of their mean size. Between gases, such shifts were within about 5% of those of PySCF with all electrons, though each metal had only two or three gases. No larger cell was tried, and no second code has repeated a film.", "lab_check": "Against hydroxyls' measured O 1s shifts in eight crystalline hydroxides and oxyhydroxides, r²SCAN's were 14% (0.16 eV) off on average, mostly too small, which passes our bar of 25%. LAK's and HSE06's were 12% off. In amorphous InGaZnO₄, ZnGa₂O₄ and ZnAl₂O₄, seven separations of O 1s from a metal's line, less the same in that metal's own oxide, were 92% (0.23 eV) off in r²SCAN, which misses that bar, though the sources themselves scatter by 0.1 to 0.3 eV. The shifts of metal–metal bonds in GaSe and InSe had the right sign and were 33% too small, but are too few for a test. No shift at a vacancy or a hydride was checked.", "series": "XPS shifts: single H atoms in oxygen vacancies in amorphous In–Ga–Zn oxide (In:Ga:Zn = 1:3:6)", "cell": {"name": "cell 7, site 91", "atoms_with_no_defect": "In7 Ga21 Zn42 O84", "side_Å": 12.59, "film's_density_g/cm³": 5.44}, "charge": "+1", "hydrogen_is": "H on metal", "metals_about_the_vacant_site_in_the_perfect_film": "Zn4", "atoms_within_4_Å_of_the_defect_or_described_below,_by_their_numbers_in_this_cell,_xyz_in_Å": "the vacant site: -0.25 -0.51 -0.20; H 153: 0.00 0.00 0.00; Zn 63: 0.35 0.68 -1.45; Zn 67: 0.91 0.27 1.39; Zn 48: 0.66 -2.37 -1.94; Zn 41: -3.02 -0.12 0.08; O 148: 1.99 -1.26 1.63; O 100: -0.64 2.42 -1.45; O 145: 2.22 -1.44 -1.55; O 80: -0.50 0.21 -3.11; O 99: -0.07 0.52 3.07; O 79: 2.17 1.83 1.39; O 77: -3.10 -1.28 -1.52; O 111: -1.07 -2.53 -2.61; O 109: -2.87 -1.05 1.73; O 129: 2.03 1.59 -2.07; O 83: -2.86 1.76 0.06; Ga 11: -2.00 -0.91 -3.16; Zn 69: 3.02 -1.86 0.17; Zn 52: 2.97 2.05 -0.39; Zn 43: -1.64 3.26 -0.08; O 141: -0.34 3.58 1.46; Zn 68: -0.83 2.40 2.94; In 0: -1.98 -0.29 3.44", "atoms": [{"line": "O 1s of atom 145", "is": "the most changed O within 4 Å", "neighbours_(and_how_many_O_each_metal_has)": "Zn at 1.86 Å (3 O), Ga at 1.86 Å (4 O), Zn at 1.95 Å (4 O)", "from_the_defect_Å": 2.97, "in_the_perfect_film": "Ga at 1.83 Å (4 O), Zn at 1.93 Å (4 O), Zn at 1.93 Å (4 O)", "moved_from_there_Å": 0.06, "initial-state_shift_in_r²SCAN_eV": 0.22, "of_which_the_change_from_the_perfect_film_eV": 0.32, "shift_with_the_hole_eV": {"r²SCAN": 0.24, "LAK": 0.23, "HSE06": 0.26}}, {"line": "Zn 2p of atom 63", "is": "the nearest metal to an H on metal", "neighbours": "O at 1.93, 2.00 and 2.01 Å; H at 1.64 Å; nearest metal Zn at 2.93 Å", "from_the_defect_Å": 1.64, "in_the_perfect_film": "O at 1.93, 1.94, 1.99 and 2.00 Å; nearest metal Zn at 2.83 Å", "moved_from_there_Å": 0.16, "initial-state_shift_in_r²SCAN_eV": 0.61, "of_which_the_change_from_the_perfect_film_eV": 0.78, "shift_with_the_hole_eV": {"r²SCAN": 0.28, "LAK": 0.24, "HSE06": 0.24}}], "other_atoms_within_4_Å": {"columns": "the atom (and its neighbours), its distance from the defect in Å, its initial-state shift in r²SCAN, and the change in that from the perfect film, in eV", "rows": ["Zn 67 (3 O and 1 H, was 4 O) 1.69 0.36 0.64", "Zn 48 (3 O, was 4 O) 2.71 0.73 0.68", "Zn 41 (4 O) 2.81 0.38 0.59", "O 148 (InZn2) 2.87 -0.57 0.09", "O 100 (InZn3) 2.89 -0.44 0.05", "O 80 (GaZn3) 3.01 -0.28 0.16", "O 99 (InZn3) 3.11 0.32 0.08", "O 79 (GaZn3) 3.16 0.44 0.07", "O 77 (Ga2Zn2) 3.23 0.62 0.27", "O 111 (GaZn3) 3.25 -0.23 0.27", "O 109 (InGaZn) 3.30 0.34 0.30", "O 129 (InGaZn2) 3.31 0.29 -0.01", "O 83 (GaZn2) 3.36 -0.32 0.13", "Ga 11 (5 O) 3.46 -0.07 0.13", "Zn 69 (4 O) 3.55 -0.36 0.06", "Zn 52 (4 O) 3.63 0.17 0.10", "Zn 43 (4 O) 3.65 -0.30 -0.01", "O 141 (GaZn3) 3.88 0.41 0.02", "Zn 68 (4 O) 3.88 -0.04 0.01", "In 0 (4 O) 3.98 0.42 0.11"]}, "initial-state_shifts_in_r²SCAN_of_the_cell's_83_O": {"mean_change_from_the_perfect_film_of_the_12_within_4_Å_eV": 0.15, "greatest_eV": {"here": 0.72, "at_the_same_sites_in_the_perfect_film": 0.74}, "number_over_+0.8_eV": {"here": 0, "at_the_same_sites_in_the_perfect_film": 0}}, "rough_addition_to_the_shifts_beside_the_defect_if_it_were_alone,_with_no_background_or_free_carriers,_as_a_point_charge_in_the_film's_calculated_static_permittivity_eV": 0.23, "mean_seconds_for_one_hole_on_16_vCPUs,_with_the_last_two_starting_from_r²SCAN's_orbitals": {"the start in PBEsol": 258, "r²SCAN": 350, "LAK": 466, "HSE06": 2590}, "run_times": ["r²SCAN ground state, with core levels and field gradients, in VASP, 2 runs (154 atoms): 504 to 538 s each on 16 vCPUs (AMD EPYC, Intel Xeon).", "single points with a core hole in r²SCAN, then LAK, then HSE06, in VASP, 2 runs (154 atoms): 3,656 to 3,676 s each on 16 vCPUs (AMD EPYC).", "LAK ground state, with core levels and field gradients, in VASP (154 atoms): 827 s on 16 vCPUs (AMD EPYC).", "HSE06 ground state, with core levels and field gradients, in VASP (154 atoms): 2,153 s on 16 vCPUs (AMD EPYC)."]}